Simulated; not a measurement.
{"material": "amorphous Y₀.₈Ti₀.₂O₁.₆ on 4H-SiC", "family": "amorphous insulators on GaN and silicon carbide", "design": {"channel": "4H-SiC", "host": "Y", "guest": "Ti", "share": 0.2, "nitrogen": 0}, "what": "one cell of amorphous Y₀.₈Ti₀.₂O₁.₆", "formula": "Ti8Y32O64", "method": "Quenched from the melt with the learned potential PET-MAD, which also gave the vibrations, and relaxed with its cell in r²SCAN (our DFT code). The gap with vibrations is from one snapshot, so its difference from the gap at rest is noisy. A gap is at Γ. It passes over one filled level for every 20 anions, and up to as many empty ones that are spread over fewer than ten atoms. The optical permittivity is from r²SCAN in VASP.", "check_against_measurements": {"summary": "Barriers for holes were compared with 18 photoemission values from three groups, mostly of simple oxides on GaN. A change of insulator within one group's values was 0.63 eV off, against 1.03 eV for predicting no change, but among the metal oxides alone it was hardly better than predicting no change. Barriers for electrons failed the same check (1.6 eV off, no better than no change), and oxynitrides, the interface's own dipole and the other properties are unchecked.", "properties": {"barrier for holes": {"bar": "missed, with an error in a change of 0.63 eV, where 0.5 was allowed and predicting no change gives 1.03", "least_change_taken_as_resolved": "0.65 eV"}}, "failed": {"barrier for electrons": "an error in a change of 1.63 eV, against a bar of 0.50 and 1.60 for predicting no change"}}, "known_limit": "Against 12 measured cases on GaN and SiC, ten of this method's conduction edges were within about 0.8 eV, as often high as low. MgO's was about 3 eV too low, and that of an oxide of Al and Ti 1.5 eV too high. So a change in the barrier for electrons between insulators was no better than predicting none.", "caveats": ["By our own rule, a cell is partly crystallised if its cations' strongest Bragg peak is over half a perfect crystal's. Glassy ones have 0.15 to 0.4 of it, and some lie between.", "The hybrid's gaps of these glasses can miss those of real films by about 2 eV either way. Silica's is 9.9 eV against a measured 8.9 (Afanas'ev and Stesmans, 2000), and MgO's barriers on GaN are 2.3 eV for holes and 0.1 for electrons, against a measured 1.2 and 2.8 (Supardan and colleagues, 2019)."], "quench_ps": 14.1, "partly_crystallised": false, "density_g_cm3": 4.805, "optical_permittivity_zz": 4.066, "gap_ev": {"r2scan": 3.733, "hse06": 4.942, "dielectric_dependent_pbe0": 5.671, "dielectric_dependent_pbe0_with_vibrations": 5.495}, "cations": {"Ti": {"anions_around": 5.5, "median_bond_angstrom": 1.936}, "Y": {"anions_around": 6.469, "median_bond_angstrom": 2.299}}, "largest_force_left_ev_angstrom": 0.046, "structure_from_learned_potential": {"lattice_angstrom": [[11.378, 0.0, 0.0], [0.0, 11.378, 0.0], [0.0, 0.0, 11.378]], "sites_fractional": [["Ti", 0.39, 0.4107, 0.0247], ["O", 0.0627, 0.0453, 0.6765], ["O", 0.5495, 0.4385, 0.0828], ["Y", 0.7407, 0.3099, 0.4922], ["Y", 0.3333, 0.1434, 0.7963], ["O", 0.0712, 0.3459, 0.6829], ["O", 0.9326, 0.9133, 0.2667], ["Y", 0.2461, 0.3606, 0.5726], ["O", 0.9475, 0.1592, 0.2873], ["O", 0.181, 0.0046, 0.3188], ["O", 0.4596, 0.0518, 0.3527], ["Y", 0.7412, 0.0666, 0.7212], ["O", 0.7831, 0.6492, 0.2711], ["O", 0.7351, 0.0961, 0.1486], ["Y", 0.1935, 0.0206, 0.5164], ["Ti", 0.6129, 0.5215, 0.9272], ["Y", 0.4063, 0.3994, 0.2981], ["O", 0.5534, 0.3467, 0.4191], ["Ti", 0.0049, 0.198, 0.6496], ["Y", 0.562, 0.2962, 0.7581], ["O", 0.7563, 0.3135, 0.1059], ["Ti", 0.7723, 0.5311, 0.6755], ["Y", 0.5264, 0.5332, 0.5158], ["O", 0.2284, 0.533, 0.6645], ["O", 0.0822, 0.6766, 0.7922], ["O", 0.0065, 0.8974, 0.0387], ["O", 0.878, 0.1788, 0.5524], ["Y", 0.3366, 0.0891, 0.2035], ["O", 0.4589, 0.712, 0.5711], ["O", 0.6593, 0.6112, 0.7924], ["O", 0.2269, 0.8403, 0.5921], ["O", 0.2379, 0.4426, 0.9678], ["Y", 0.4692, 0.1753, 0.4948], ["Y", 0.4064, 0.8667, 0.6861], ["O", 0.7193, 0.147, 0.3665], ["Y", 0.6994, 0.4837, 0.1919], ["O", 0.8265, 0.9341, 0.6112], ["O", 0.8081, 0.3792, 0.3214], ["Y", 0.871, 0.7857, 0.1387], ["Ti", 0.3036, 0.8732, 0.9606], ["O", 0.334, 0.5174, 0.1562], ["Ti", 0.8026, 0.2105, 0.2356], ["Y", 0.0284, 0.5343, 0.6739], ["Y", 0.1047, 0.5538, 0.114], ["Y", 0.0498, 0.0374, 0.1609], ["O", 0.5705, 0.8006, 0.2434], ["Y", 0.2728, 0.599, 0.8429], ["O", 0.1189, 0.2054, 0.5183], ["O", 0.3943, 0.2875, 0.6592], ["Y", 0.9419, 0.5477, 0.3762], ["Y", 0.2683, 0.6671, 0.5136], ["Y", 0.1356, 0.2789, 0.0049], ["Y", 0.5849, 0.2181, 0.042], ["O", 0.449, 0.5185, 0.9013], ["O", 0.6088, 0.9031, 0.7419], ["O", 0.0137, 0.6735, 0.2382], ["O", 0.0276, 0.9142, 0.4829], ["O", 0.0589, 0.6512, 0.5035], ["O", 0.8696, 0.469, 0.5528], ["O", 0.3548, 0.7601, 0.8262], ["O", 0.5111, 0.048, 0.1054], ["O", 0.4018, 0.279, 0.139], ["O", 0.6287, 0.1803, 0.6164], ["O", 0.7203, 0.5876, 0.025], ["O", 0.1618, 0.8967, 0.86], ["O", 0.1987, 0.7104, 0.0086], ["O", 0.0793, 0.4439, 0.2941], ["Y", 0.811, 0.7098, 0.8787], ["O", 0.3443, 0.4935, 0.4591], ["O", 0.5469, 0.58, 0.312], ["Y", 0.4068, 0.6985, 0.1979], ["Y", 0.8639, 0.3226, 0.9359], ["O", 0.9327, 0.8591, 0.8272], ["O", 0.957, 0.672, 0.0028], ["O", 0.7341, 0.8374, 0.0008], ["O", 0.308, 0.2599, 0.3942], ["O", 0.4313, 0.8121, 0.042], ["O", 0.1649, 0.1696, 0.8565], ["O", 0.8952, 0.1791, 0.7887], ["O", 0.8668, 0.4799, 0.791], ["O", 0.4311, 0.2759, 0.9124], ["O", 0.3607, 0.0539, 0.6181], ["Y", 0.0195, 0.8313, 0.656], ["Y", 0.5738, 0.9312, 0.9524], ["O", 0.6459, 0.4282, 0.6353], ["O", 0.0027, 0.4147, 0.0253], ["O", 0.2745, 0.7333, 0.3281], ["O", 0.6863, 0.6365, 0.4972], ["Y", 0.6962, 0.7972, 0.6062], ["O", 0.2424, 0.9731, 0.0752], ["Y", 0.0194, 0.0365, 0.8749], ["Y", 0.1094, 0.2628, 0.3328], ["Y", 0.6135, 0.9917, 0.2667], ["Ti", 0.6587, 0.7138, 0.3479], ["O", 0.1739, 0.1977, 0.1696], ["O", 0.3957, 0.9795, 0.8691], ["O", 0.6309, 0.1273, 0.8749], ["O", 0.7064, 0.8642, 0.4137], ["Ti", 0.0659, 0.7795, 0.9302], ["O", 0.8477, 0.6845, 0.6732], ["O", 0.9777, 0.1623, 0.0187], ["Y", 0.0989, 0.8154, 0.3373], ["Y", 0.8679, 0.0051, 0.4337], ["O", 0.6725, 0.3768, 0.8911]]}, "structure_after_r2scan": {"lattice_angstrom": [[11.499, 0.063, 0.177], [0.063, 11.204, 0.249], [0.177, 0.249, 11.413]], "sites_fractional": [["Ti", 0.3933, 0.4104, 0.0322], ["O", 0.0573, 0.0459, 0.6755], ["O", 0.5499, 0.446, 0.079], ["Y", 0.7375, 0.3097, 0.492], ["Y", 0.3332, 0.1391, 0.8011], ["O", 0.0653, 0.3466, 0.6793], ["O", 0.9388, 0.9157, 0.2676], ["Y", 0.2429, 0.3581, 0.574], ["O", 0.95, 0.1625, 0.2844], ["O", 0.1823, 0.0171, 0.3197], ["O", 0.4593, 0.0551, 0.3566], ["Y", 0.7427, 0.0637, 0.7213], ["O", 0.7816, 0.6514, 0.265], ["O", 0.7377, 0.098, 0.1531], ["Y", 0.1936, 0.0231, 0.5162], ["Ti", 0.6114, 0.5179, 0.9218], ["Y", 0.411, 0.3985, 0.3043], ["O", 0.5533, 0.3464, 0.4259], ["Ti", 0.998, 0.1998, 0.645], ["Y", 0.5575, 0.2922, 0.7627], ["O", 0.7553, 0.3175, 0.1056], ["Ti", 0.7722, 0.5298, 0.673], ["Y", 0.524, 0.5296, 0.5205], ["O", 0.2237, 0.531, 0.6658], ["O", 0.0792, 0.6781, 0.7919], ["O", 0.0087, 0.9045, 0.0356], ["O", 0.8714, 0.1767, 0.5542], ["Y", 0.3407, 0.086, 0.2026], ["O", 0.4546, 0.7098, 0.5732], ["O", 0.6614, 0.6153, 0.7858], ["O", 0.2251, 0.8404, 0.5955], ["O", 0.24, 0.4476, 0.9814], ["Y", 0.4693, 0.1728, 0.5008], ["Y", 0.4049, 0.8646, 0.688], ["O", 0.7207, 0.149, 0.368], ["Y", 0.6988, 0.4884, 0.1867], ["O", 0.825, 0.9308, 0.6083], ["O", 0.8067, 0.3833, 0.3182], ["Y", 0.8742, 0.7969, 0.1368], ["Ti", 0.3019, 0.8641, 0.9645], ["O", 0.3422, 0.5167, 0.1603], ["Ti", 0.805, 0.2142, 0.2354], ["Y", 0.0258, 0.5383, 0.6706], ["Y", 0.0975, 0.5552, 0.1101], ["Y", 0.0576, 0.0391, 0.1585], ["O", 0.568, 0.8043, 0.2495], ["Y", 0.269, 0.5935, 0.8411], ["O", 0.1121, 0.21, 0.5146], ["O", 0.3939, 0.2893, 0.6625], ["Y", 0.9386, 0.5461, 0.372], ["Y", 0.2698, 0.67, 0.5164], ["Y", 0.1347, 0.2847, 0.9946], ["Y", 0.5891, 0.2145, 0.0435], ["O", 0.4494, 0.5082, 0.8928], ["O", 0.6076, 0.9009, 0.7401], ["O", 0.0133, 0.6777, 0.238], ["O", 0.0301, 0.9214, 0.481], ["O", 0.0602, 0.6528, 0.4961], ["O", 0.8692, 0.4686, 0.5514], ["O", 0.3531, 0.7542, 0.8294], ["O", 0.5151, 0.0408, 0.1078], ["O", 0.4183, 0.2769, 0.1502], ["O", 0.6252, 0.1779, 0.62], ["O", 0.7244, 0.5782, 0.0126], ["O", 0.1662, 0.9022, 0.8631], ["O", 0.1942, 0.7081, 0.0044], ["O", 0.0736, 0.4416, 0.288], ["Y", 0.8146, 0.7053, 0.8786], ["O", 0.3457, 0.4949, 0.4616], ["O", 0.5508, 0.5783, 0.3142], ["Y", 0.4111, 0.6972, 0.2057], ["Y", 0.8639, 0.3248, 0.9344], ["O", 0.9346, 0.8634, 0.8282], ["O", 0.9561, 0.6764, 0.0072], ["O", 0.7359, 0.8338, 0.9981], ["O", 0.3075, 0.2602, 0.4017], ["O", 0.432, 0.8004, 0.0414], ["O", 0.1639, 0.1736, 0.8503], ["O", 0.8911, 0.1796, 0.7891], ["O", 0.8654, 0.4795, 0.7894], ["O", 0.4261, 0.2675, 0.9214], ["O", 0.355, 0.0546, 0.6221], ["Y", 0.0113, 0.8349, 0.6533], ["Y", 0.5717, 0.9259, 0.9544], ["O", 0.6475, 0.4261, 0.6384], ["O", 0.0012, 0.4208, 0.0142], ["O", 0.2753, 0.7393, 0.3305], ["O", 0.6843, 0.6345, 0.499], ["Y", 0.6952, 0.795, 0.607], ["O", 0.2467, 0.9649, 0.0812], ["Y", 0.0182, 0.0412, 0.8747], ["Y", 0.1152, 0.2584, 0.3264], ["Y", 0.6143, 0.9937, 0.2724], ["Ti", 0.6599, 0.7135, 0.3485], ["O", 0.1827, 0.203, 0.1586], ["O", 0.3978, 0.972, 0.8707], ["O", 0.6294, 0.1216, 0.8759], ["O", 0.7097, 0.864, 0.4103], ["Ti", 0.0659, 0.7823, 0.9244], ["O", 0.8527, 0.6853, 0.669], ["O", 0.9798, 0.1674, 0.0181], ["Y", 0.0969, 0.8109, 0.3417], ["Y", 0.8692, 0.0074, 0.4295], ["O", 0.6691, 0.3703, 0.89]]}, "run_times": ["r²SCAN and HSE06 on the channel's crystal in our DFT code (8 atoms): 8 s on 16 vCPUs (Intel Xeon).", "melt, quench and vibrations of the glass with PET-MAD, 6 runs (104 atoms): 2,164 to 2,673 s each on 4 vCPUs (AMD EPYC).", "r²SCAN relaxation of the glass in our DFT code, 6 runs (104 atoms): 203 to 1,506 s each on 16 vCPUs (AMD EPYC, Intel Xeon).", "levels of the glass in our DFT code, once with HSE06 and twice with dielectric-dependent PBE0, 6 runs (104 atoms): 273 to 730 s each on 16 vCPUs (AMD EPYC, Intel Xeon).", "melt and quench of the insulator on the channel with PET-MAD, 10 runs (271 atoms): 1,185 to 1,852 s each on 16 vCPUs (AMD EPYC).", "r²SCAN relaxation of the stack in our DFT code, 10 runs (367 atoms): 269 to 738 s each on 16 vCPUs (Intel Xeon)."]}